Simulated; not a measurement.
{"formula": "C14H16O2", "space_group": "P-1", "property": "refractive index and optical absorption", "method": {"name": "r²SCAN+rVV10 by independent particles, moved to HSE06's gap, without excitons, local fields, phonons or spin–orbit coupling", "program": "dft", "known_error": "In our tests on three crystals of molecules or rare-gas atoms the refractive index was 6 to 9% too high, partly because their relaxed cells are denser than the measured ones."}, "notes": ["Local fields, which are strong in a molecule or a molecular ion, would lower the index most along its bonds, and can halve the birefringence, though they hardly changed a carbonate's.", "The onsets rest on HSE06's gap, which is too narrow in such crystals, and leave out excitons, which lower a real edge and so take back much of that error, or reverse it. In our two tests, that gap lay 0.3 and 0.4 eV above the measured edge of absorption.", "Coordinates of k are in the reciprocal axes of the conventional cell.", "The remaining notes are on the crystal's structure and ground state.", "In a crystal of molecules, the gap in r²SCAN+rVV10 was typically 35 to 45% narrower than by G₀W₀ in our tests."], "structure": {"cell": {"a": 6.556, "b": 7.513, "c": 11.771, "alpha": 95.19, "beta": 98.52, "gamma": 116.26}, "sites": [["C", "2i", 0.0104, 0.1873, 0.3793], ["C", "2i", 0.023, 0.9841, 0.7159], ["C", "2i", 0.0345, 0.1834, 0.1042], ["C", "2i", 0.0443, 0.5153, 0.6628], ["C", "2i", 0.1189, 0.4804, 0.7836], ["C", "2i", 0.1382, 0.9524, 0.8302], ["C", "2i", 0.1768, 0.7463, 0.6645], ["C", "2i", 0.2093, 0.536, 0.3694], ["C", "2i", 0.2356, 0.3758, 0.3928], ["C", "2i", 0.2296, 0.7073, 0.9839], ["C", "2i", 0.2661, 0.6854, 0.8636], ["C", "2i", 0.2841, 0.8509, 0.7942], ["C", "2i", 0.3731, 0.5552, 0.8282], ["C", "2i", 0.3955, 0.7419, 0.369], ["H", "2i", -0.0079, 0.1334, 0.4628], ["H", "2i", -0.002, 0.3573, 0.8187], ["H", "2i", 0.0856, 0.4298, 0.5973], ["H", "2i", 0.1401, 0.1183, 0.0744], ["H", "2i", 0.1411, 0.0135, 0.2784], ["H", "2i", 0.1391, 0.1304, 0.6968], ["H", "2i", 0.1487, 0.3331, 0.1555], ["H", "2i", 0.2495, 0.0969, 0.8884], ["H", "2i", 0.3096, 0.7845, 0.6121], ["H", "2i", 0.3627, 0.8577, 0.4142], ["H", "2i", 0.4029, 0.3776, 0.4175], ["H", "2i", 0.3997, 0.7677, 0.2791], ["H", "2i", 0.4269, 0.4843, 0.8942], ["H", "2i", 0.4658, 0.9641, 0.8056], ["H", "2i", 0.4864, 0.6061, 0.7669], ["H", "2i", 0.433, 0.2373, 0.5897], ["O", "2i", 0.0906, 0.7921, 1.0008], ["O", "2i", 0.3128, 0.6569, 0.0664]], "relaxed_in": "r²SCAN+rVV10", "starting_structure": "a measured one from the Crystallography Open Database"}, "values": {"refractive_index_at_long_wavelengths": 1.69, "electronic_permittivity": 2.85, "refractive_index_at_589_nm": 1.71, "refractive_index_at_589_nm_by_polarisation": {"at 38° from a": 1.65, "at 36° from c": 1.69, "at 25° from b": 1.78}, "birefringence_at_long_wavelengths": 0.122, "birefringence_at_589_nm": 0.134, "abbe_number": 48, "onset_of_direct_absorption_at_1_per_μm_eV": 5.7, "onset_above_band_gap_eV": 0.01, "onset_of_direct_absorption_at_10_per_μm_eV": 5.98, "direct_absorption_at_589_nm_per_μm": 0, "efficiency_of_an_ideal_solar_cell_0.5_μm_thick_by_direct_absorption_percent": 0.0}, "ground_state": {"method": "r²SCAN+rVV10", "program": "dft", "energy_above_hull_meV_per_atom": 165, "magnetic_order": "none"}, "notes_on_the_results": {"notes": ["Every transition is moved up by 0.98 eV, which makes the least direct gap 5.69 eV, as in HSE06. That is also its band gap.", "The transition across r²SCAN+rVV10's least direct gap, at the zone-boundary point k = (0.5, −0.5, 0), is forbidden or nearly so: its Kane energy 2|p|²/m is under 0.01 eV. The first transition at that point whose mean Kane energy is 1 eV or more lies 0.44 eV higher.", "Some polarisation reaches 1 per μm at 5.69 eV, and at 6.04 eV all of them do, a spread of 0.34 eV. The first polarisation lies at 35° from c and the last at 26° from a, 83° apart.", "Up to 13 eV, the mean ε₂, smoothed by 0.1 eV, has peaks of 2.0 at 6.1 eV, 1.1 at 6.8 eV, 1.5 at 7.3 eV and 1.1 at 8.4 eV.", "The remaining notes are on the crystal's structure and ground state.", "Its volume ends 7% smaller than in the measured structure from which it began. The calculation leaves out thermal and zero-point expansion."]}, "run_times": {"this_property": ["HSE06 single point with band energies (64 atoms, 12 k-points, bands at 6 k-points): 29 s on 16 vCPUs (Intel Xeon).", "r²SCAN+rVV10 single point with independent-particle optics (64 atoms, 40 k-points, 220 bands, k·p interpolation between the k-points): 46 s on 16 vCPUs (Intel Xeon).", "r²SCAN+rVV10 single point with independent-particle optics (64 atoms, 40 k-points, 1 k-point for the optics, 96 empty bands): 29 s on 16 vCPUs (Intel Xeon).", "Together these used 28 vCPU-minutes."]}}